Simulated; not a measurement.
{"formula": "SmCuIn", "space_group": "P-62m", "property": "electron–phonon coupling and superconductivity", "method": {"name": "Harmonic phonons and their coupling to the electrons by linear response in r²SCAN, without spin–orbit coupling, and then the isotropic Eliashberg equations, with an assumed μ* of 0.13, the conventional value (arXiv:cond-mat/9604124), which we take at the phonons' root mean square energy", "program": "our DFT code", "known_error": "In our tests on 39 superconductors it gave 0.3 to 5.5 times the measured transition temperature, and typically 1.3 times, on 20 its λ was typically 1.5 times the value inferred from experiment, and a few metals that hardly superconduct, or don't, got transitions of up to 12 K, but no crystal in those tests has 4f moments."}, "notes": ["The mesh of phonons stands for a supercell 12 Å wide. The electrons' smearing of 0.4 eV, with which the phonons were calculated, can hide a weak charge-density wave. For the sums over the Fermi surface, the phonons and their coupling were interpolated onto a much denser mesh.", "With an eighth of the points on the mesh for the Fermi surface, λ comes out within 1%. The full mesh's density of states is within 3% of the converged one. The phonons' own mesh wasn't refined. At q = (0, 0, 0.5) and q = (0.5, 0, 0.5) in the reciprocal axes of the cell that is given, where a distortion would double the primitive cell, the phonons are merely interpolated, so an instability there could be missed.", "The 4f moments of Sm, which would break the pairs and could remove any transition, are left out.", "A transition temperature of zero means that none was found down to 0.1 K.", "The remaining notes are on the crystal's structure and ground state.", "Sm is calculated as trivalent, with its 4f electrons held in the core, so their moment and levels are left out. Its PAW file is pslibrary's, regenerated with an added f projector that was set by agreement with VASP."], "caution": "Some of these results are doubtful; see the notes after them.", "structure": {"cell": {"a": 7.475, "c": 4.044}, "sites": [["Sm", "3f", 0.4136, 0, 0], ["Cu", "1a", 0, 0, 0], ["Cu", "2d", "1/3", "2/3", 0.5], ["In", "3g", 0.7512, 0, 0.5]], "relaxed_in": "r²SCAN", "starting_structure": "a calculated one from the Materials Project"}, "values": {"electron_phonon_coupling_lambda": 0.32, "lambda_by_the_element_that_moves": {"Sm": 0.13, "Cu": 0.09, "In": 0.1}, "three_lowest_branches_share_of_lambda_percent": 30, "most_strongly_coupled_share_of_the_zone_that_gives_half_of_lambda_percent": 44, "superconducting_temperature_without_4f_moments_K": 0.0, "superconducting_temperature_at_other_mu_star_without_4f_moments_K": {"0.10": 0, "0.16": 0}, "superconducting_temperature_anisotropic_without_4f_moments_K": 0.0, "sommerfeld_coefficient_with_phonon_enhancement_mJ_per_K2_per_mol_of_formula_units": 4.3, "states_of_both_spins_at_fermi_level_per_eV_per_atom": 0.46, "plasma_energy_eV": 3.5, "root_mean_square_fermi_speed_1e6_m_per_s": 0.47, "coupling_weighted_logarithmic_mean_phonon_energy_meV": 10, "coupling_weighted_root_mean_square_phonon_energy_meV": 12, "lambda_times_mean_square_phonon_energy_meV2": 46, "phonon_energy_below_which_half_of_lambda_lies_meV": 10, "highest_phonon_energy_meV": 23}, "ground_state": {"method": "r²SCAN", "program": "our DFT code", "energy_above_hull_meV_per_atom": 0, "magnetic_order_without_4f_moments": "none"}, "notes_on_the_results": {"notes": ["The density of states is averaged over much less than 0.1 eV, and a mean over that range differs from it."]}, "run_times": {"this_property": ["Our DFT code, r²SCAN single point, 2 runs (9 atoms): 17 s (54 k-points) and 36 s (588 k-points) on 4 vCPUs (Intel Xeon).", "Our DFT code, r²SCAN relaxation (9 atoms, 225 k-points, 4 steps): 42 s on 4 vCPUs (Intel Xeon).", "Our DFT code, r²SCAN DFPT electron–phonon coupling with its ground state, Boltzmann resistivity and Eliashberg equations (9 atoms, 324 k-points, 12-point q-mesh, 6,144-point fine k- and q-mesh): 15 min on 60 vCPUs (Intel Xeon).", "Together these used 15 vCPU-hours."]}}